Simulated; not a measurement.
{"formula": "Na2LiIBr6", "space_group": "P1", "property": "effective masses", "method": {"name": "r²SCAN+rVV10 without spin–orbit coupling or phonons, as the bare bands' conductivity masses, averaged over each edge's carriers at 300 K", "program": "The DFT code and BoltzTraP2 26.3.1"}, "notes": ["A carrier's mass is the harmonic mean over directions.", "The distance to the next band is the least at one k-point, among the states within 0.1 eV of the edge.", "Spin–orbit coupling on its heavy atoms can change the masses markedly.", "Coordinates of k are in the reciprocal axes of the conventional cell.", "The remaining notes are on the crystal's structure and ground state.", "The gap of a halide in r²SCAN+rVV10 is typically 25 to 35% too narrow, by our tests."], "caution": "Some of these results are doubtful; see the notes after them.", "structure": {"cell": {"a": 6.892, "b": 7.475, "c": 7.525, "alpha": 63.88, "beta": 87.36, "gamma": 65.18}, "sites": [["Na", "1a", 0, 0, 0], ["Na", "1a", 0.5022, 0.9261, 0.5502], ["Li", "1a", 0.1757, 0.5695, 0.6047], ["I", "1a", 0.7027, 0.5561, 0.114], ["Br", "1a", 0.1454, 0.9476, 0.3733], ["Br", "1a", 0.2726, 0.1661, 0.7657], ["Br", "1a", 0.5019, 0.3724, 0.3929], ["Br", "1a", 0.5981, 0.4219, 0.8679], ["Br", "1a", 0.809, 0.73, 0.319], ["Br", "1a", 0.9158, 0.7557, 0.8158]], "relaxed_in": "r²SCAN+rVV10", "starting_structure": "a calculated one from the Alexandria database"}, "values": {"electron_mass_mₑ": 3.2, "electron_masses_by_direction_mₑ": {"at 2° from c": 1.3, "at 18° from [11−1]": 9.6, "at 23° from [1−10]": 20}, "electron_density_of_states_mass_mₑ": 5.6, "effective_density_of_conduction_states_at_300_K_per_cm3": 3.3e+20, "conduction_bottom_at": "Γ", "distance_to_the_next_conduction_band_eV": 0.09, "hole_mass_mₑ": 1.8, "hole_masses_by_direction_mₑ": {"at 21° from the normal to the ac plane": 0.98, "at 9° from [1−1−1]": 2.6, "at 21° from a": 3.5}, "hole_density_of_states_mass_mₑ": 2.0, "effective_density_of_valence_states_at_300_K_per_cm3": 6.9e+19, "valence_top_at": "zone-boundary point k = (0.5, 0, 0)", "distance_to_the_next_valence_band_eV": 0.22}, "ground_state": {"method": "r²SCAN+rVV10", "program": "dft", "energy_above_hull_meV_per_atom": 80, "magnetic_order": "none"}, "notes_on_the_results": {"notes": ["With spin–orbit coupling the conduction bottom is at a point near k = (0.12, 0.25, 0), so the electrons' masses may differ from these."], "on_the_method": {"known_error": "We have no test on bands as narrow as its electrons', whose masses depend strongly on the functional, and whose real carriers often hop as small polarons, while in our tests the holes' masses of nine semiconductors were 13% off HSE06's."}}, "run_times": {"this_property": ["r²SCAN+rVV10 single point with band energies, 5 runs (10 atoms, 36 k-points): from 6 s (bands at 92 k-points) to 31 s (bands at 320 k-points) on 16 vCPUs, summing to 89 s.", "BoltzTraP2, band interpolation and Boltzmann transport (10 atoms, 5 bands, 620 irreducible k-points): 11 s on 4 vCPUs (Intel Xeon).", "Together these used 24 vCPU-minutes."]}}